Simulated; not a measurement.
{"formula": "Mg4Se3S", "space_group": "Pmn2_1", "property": "Seebeck coefficient against doping and temperature", "of": {"carriers": "electrons"}, "method": {"name": "Boltzmann equation at a constant relaxation time, on r²SCAN's bands with spin–orbit coupling and without rVV10", "program": "The DFT code and BoltzTraP2 26.3.1", "known_error": "In our only tests with gaps over 1 eV in r²SCAN, on three oxides and TiCoSb, whose gaps reach 2.2 eV, it fell short of all 14 measured coefficients, typically by a third. Our checks add no k-points between the lines that a note describes, so a value can occasionally be off by several times what they show, above all where many bands cross near an edge, as in a supercell."}, "notes": ["Each mass is that of one parabolic band with as many electrons and the same conductivity or Seebeck coefficient.", "The values without an axis are for grains of all orientations side by side.", "While one sign of carrier conducts, the coefficient depends on how the relaxation time changes with energy, and not on its length. The second set of values has scattering in proportion to the density of states, which in doped crystals missed measurements by more, nearly always falling short, and sometimes had the wrong sign.", "The highest power factor is sought among the dopings of 10¹⁷ to 10²¹ per cm³ that give the coefficient the carriers' own sign, and leave the Fermi level within 0.5 eV of the gap.", "Doping only moves the Fermi level in the static crystal's bands, which is crude at 10²¹ per cm³. Phonon drag and polarons are left out, and whether the crystal can be so doped or so heated isn't calculated.", "The remaining notes are on the crystal's structure and ground state.", "The gap in r²SCAN+rVV10 is typically 20 to 30% too narrow, by our tests."], "caution": "The crystal's structure or ground state is in some doubt; see the notes after the results.", "structure": {"cell": {"a": 8.323, "b": 7.207, "c": 6.699}, "sites": [["Mg", "2a", 0, 0.1541, 0], ["Mg", "2a", 0, 0.8302, 0.4823], ["Mg", "4b", 0.2429, 0.6712, 0.0006], ["Se", "2a", 0, 0.163, 0.6161], ["Se", "4b", 0.2492, 0.3322, 0.1167], ["S", "2a", 0, 0.8316, 0.1162]], "relaxed_in": "r²SCAN+rVV10", "starting_structure": "a calculated one from the Alexandria database"}, "values": {"net_doping_per_cm3": [1e+18, 1e+19, 1e+20, 1e+21], "seebeck_coefficient_microvolt_per_K": {"300 K": [-307, -131, -34, null], "600 K": [-397, -207, -67, null], "900 K": [-451, -258, -98, null]}, "seebeck_coefficient_with_scattering_by_density_of_states_microvolt_per_K": {"300 K": [-262, null, -17, null], "600 K": [-348, -162, -36, null], "900 K": [-399, -207, -56, null]}, "seebeck_coefficient_by_axis_microvolt_per_K": {"a": {"300 K": [null, null, -34, null], "600 K": [-397, -207, -67, null], "900 K": [-451, -258, -98, null]}, "b": {"300 K": [-307, -131, -34, null], "600 K": [-397, -208, -67, null], "900 K": [-451, -258, -97, null]}, "c": {"300 K": [-307, -130, -34, null], "600 K": [-397, -207, -67, null], "900 K": [-451, -258, -97, null]}}, "conductivity_over_relaxation_time_1e18_per_ohm_m_s": {"300 K": [0.12, 1.2, 10, null], "600 K": [0.11, 1.1, 9.9, null], "900 K": [0.11, 1.1, 9.7, null]}, "conductivity_over_relaxation_time_by_axis_1e18_per_ohm_m_s": {"a": {"300 K": [null, 1.1, 9.9, null], "600 K": [0.11, 1.1, 9.8, null], "900 K": [0.11, 1.1, 9.5, null]}, "b": {"300 K": [0.12, 1.1, 10, null], "600 K": [0.11, 1.1, 9.8, null], "900 K": [0.11, 1.1, 9.6, null]}, "c": {"300 K": [0.12, 1.2, 10, null], "600 K": [0.12, 1.2, 10, null], "900 K": [0.11, 1.1, 10, null]}}, "fermi_level_above_the_conduction_band_bottom_eV": {"300 K": [-0.02, 0.06, 0.31, null], "600 K": [-0.11, 0.03, 0.3, null], "900 K": [-0.21, -0.02, 0.28, null]}, "conductivity_mass_in_electron_masses": {"300 K": [0.24, 0.24, 0.28, null], "600 K": [0.25, 0.25, 0.28, null], "900 K": [0.26, 0.26, 0.29, null]}, "seebeck_mass_in_electron_masses": {"300 K": [0.23, 0.23, 0.25, null], "600 K": [0.24, 0.24, 0.25, null], "900 K": [0.24, 0.24, 0.25, null]}, "highest_power_factor_over_relaxation_time_1e10_W_per_m_K2_s": {"300 K": 2.0, "600 K": 5.4, "900 K": 9.8}, "doping_at_that_power_factor_per_cm3": {"300 K": 1e+19, "600 K": 3e+19, "900 K": 5e+19}, "seebeck_coefficient_at_that_power_factor_microvolt_per_K": {"300 K": -133, "600 K": -136, "900 K": -136}, "gap_of_these_bands_eV": 3.47}, "ground_state": {"method": "r²SCAN+rVV10", "program": "dft", "energy_above_hull_meV_per_atom": 29, "magnetic_order": "none"}, "notes_on_the_results": {"notes": ["The bands have a gap of 3.47 eV, against a gap of 3.56 eV without spin–orbit coupling.", "Within 0.3 eV of their bottom, the conduction bands have minima at Γ (one valley).", "The sums count the calculated bands' states within 1.2 eV of the band edges, with BoltzTraP2's limit on the Fermi function's argument (fd._FD_XMAX) set to 60. For the second set, our script finds the mean squared velocity at each energy in bins of 0.005 meV, on up to eight randomly shifted k-meshes.", "BoltzTraP2 interpolated the bands from 281 k-points that symmetry leaves distinct, and misses further points near the edges by about 1 meV. The crystal's lattice planes lie up to 8.3 Å apart, so each k-point near a band edge was put on a line of 12 across the zone, at right angles to those planes. As a check, the sums were repeated with lines of half as many, and with a Fourier series that is smoother from one line to the next, each time with other random shifts. That changes the given tables of Seebeck coefficients and conductivities by 4% or less, with a coefficient's size taken as at least 86 μV/K and at most 500. Any that it changes by over 5%, or doesn't give, is null, as is an axis's coefficient wherever its conductivity is. So is any mass or power factor that rests on one, or itself changes by over 10%, or whose best doping isn't settled.", "A Seebeck coefficient is also null where the Fermi level would lie over 0.5 eV beyond the gap, which wasn't calculated.", "The remaining notes are on the crystal's structure and ground state.", "Learned potentials relaxed some other structures of this formula and put them higher, and DFT didn't calculate them, so one may still be lower."]}, "run_times": {"this_property": ["r²SCAN single point, 2 runs (16 atoms): 16 s (24 k-points) and 39 s (96 k-points) on 4 vCPUs (AMD EPYC).", "r²SCAN single point with band energies (16 atoms, 24 k-points, bands at 72 k-points): 21 s on 16 vCPUs (AMD EPYC).", "r²SCAN single point with band energies, 2 runs (16 atoms, 24 k-points): 16 s (bands at 5 k-points) and 19 s (bands at 9 k-points) on 4 vCPUs (AMD EPYC).", "r²SCAN+SOC single point with band energies, 4 runs (16 atoms, 24 k-points): from 46 s (bands at 26 k-points) to 16 min (bands at 191 k-points) on 16 vCPUs, summing to 19 min.", "BoltzTraP2, band interpolation and Boltzmann transport, 3 runs (16 atoms, 32 bands): from 30 s to 35 s (both of those: 281 irreducible k-points) on 4 vCPUs (AMD EPYC), summing to 95 s.", "BoltzTraP2, band interpolation and search for valleys (16 atoms, 32 bands, 96 irreducible k-points): 3 s on 4 vCPUs (AMD EPYC).", "Together these used 5.4 vCPU-hours."]}}